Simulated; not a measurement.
{"formula": "RhPdZn2", "space_group": "P4/mmm", "property": "orbital make-up of the electronic states", "method": {"name": "r²SCAN, with Löwdin's projections of the states", "program": "our DFT code", "known_error": "In our tests on 61 crystals, our DFT code and VASP agreed within 0.05 eV on a centre and 1 point on a share nine times in ten, but another choice of orbitals often changes a share by 10 to 60% of itself, and typically moves a centre by 0.1 eV, or by 0.3 for an early metal's d and 0.7 for a metal's p."}, "notes": ["Our DFT code projects the states on free atoms' orbitals, made orthogonal by Löwdin's method, and our own script averages over energy, so counts and shares are approximate.", "A shell's centre is the mean energy of the middle 80% of its filled states, over all its element's atoms, and its marks are the means around their 10% and 90% points. Its count includes its share of the bonds, so a formally empty shell has one too.", "In our tests against measurement (in arXiv:1505.05245 and arXiv:2007.11150), r²SCAN put the d states of Zn and Cd 1.6 to 3.2 eV too high.", "Energies are from the Fermi level, and states are counted down to −12 eV, or −17 for Zn 3d. A shell may have gaps between its marks, so its centre is a mean and needn't be a level. Weight in a distant band can pull a mark far out, and the centre too.", "Densities of states are of both spins, and are converged to about 5%, except beside narrow peaks and in dips. Those at the Fermi level are averaged over about 0.1 eV, so beside a steep edge they take in its tail.", "The rest of the states lies in shells that aren't named, such as most elements' outer s, or in no orbital, as between the atoms. Most metals' empty p shells aren't projected on, so their neighbours' counts and shares take in part of that weight."], "values": {"filled_shells": {"Rh 4d": {"electrons_per_atom": 8.8, "centre_eV": -1.91, "lower_mark_eV": -4.7, "upper_mark_eV": -0.7}, "Pd 4d": {"electrons_per_atom": 9.6, "centre_eV": -3.03, "lower_mark_eV": -5.4, "upper_mark_eV": -1.3}, "Zn 3d": {"electrons_per_atom": 10.0, "centre_eV": -6.96, "lower_mark_eV": -7.3, "upper_mark_eV": -6.0}}, "states_at_the_fermi_level_per_eV_per_atom": 0.22, "mean_states_per_eV_per_atom_in_ranges_from_the_fermi_level": {"−1.5 to 0 eV": 0.99, "−0.3 to 0 eV": 0.29, "0 to 0.3 eV": 0.16, "0 to 1.5 eV": 0.24}, "shares_at_the_fermi_level_percent": {"Rh 4d": 45, "Pd 4d": 14, "Zn 3d": 2, "the rest": 39}, "states_at_the_fermi_level_per_eV_per_atom_of_its_element": {"Rh 4d": 0.39, "Pd 4d": 0.12, "Zn 3d": 0.01}}, "structure": {"cell": {"a": 4.225, "c": 3.034}, "sites": [["Rh", "1a", 0, 0, 0], ["Pd", "1c", 0.5, 0.5, 0], ["Zn", "2e", 0, 0.5, 0.5]], "relaxed_in": "r²SCAN", "starting_structure": "a calculated one from the Open Quantum Materials Database"}, "ground_state": {"method": "r²SCAN", "program": "our DFT code", "energy_above_hull_meV_per_atom": 0, "magnetic_order": "none"}, "notes_on_the_results": {"notes": ["Within 1.5 eV of the Fermi level the density of states, per eV and atom and averaged over about 0.1 eV, is highest (1.59) at −1.20 eV. Within 1.5 eV of the Fermi level it is lowest (0.14) at +0.45 eV."]}, "run_times": {"this_property": ["Our DFT code, r²SCAN single point with density of states (4 atoms, 972 k-points, 5,632-point k-mesh for the density of states): 29 s on 4 vCPUs (AMD EPYC)."]}}